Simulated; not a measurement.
{"formula": "MoNiAsO", "space_group": "Pmmn", "property": "relaxed structure and formation energy", "method": {"name": "r²SCAN", "program": "dft", "known_error": "On compounds other than oxides and halides in our tests, it missed measured formation enthalpies by 0.06 eV per atom and volumes by 1.6% on average. Its competing phases and elements may have used any of our builds. Put on one zero, their energies agreed within 0.13 meV per atom in nine of ten, but about one magnetic run in fifty ended in another state."}, "notes": ["A learned potential took the relaxation's first steps, and DFT finished it. No distortion of lower symmetry was looked for, except any that an order of spins or orbitals brings, so the crystal may be unstable against one.", "The hull is built from a list of measured and predicted phases of these elements, in the same method. Most of those were relaxed by a learned potential and then loosely by DFT, which in a few left the potential's cell as it was.", "In our tests the cohesive energies of 22 transition metals missed by 0.4 eV per atom on average, and a compound carries its elements' errors in proportion.", "The states at the Fermi level are averaged over about 0.1 eV.", "Our list of phases has no other structure of this formula, so none was compared."], "structure": {"origin_choice": 2, "cell": {"a": 3.041, "b": 3.663, "c": 8.636}, "sites": [["Mo", "2a", 0.25, 0.25, 0.1505], ["Ni", "2b", 0.25, 0.75, 0.5517], ["As", "2a", 0.25, 0.25, 0.6993], ["O", "2b", 0.25, 0.75, 0.0151]], "relaxed_in": "r²SCAN", "before_relaxation": {"source": "a calculated one from the Open Quantum Materials Database", "space_group": "P4/nmm", "origin_choice": 2, "cell": {"a": 3.47, "c": 7.838}, "sites": [["Mo", "2c", 0.25, 0.25, 0.3326], ["Ni", "2a", 0.75, 0.25, 0], ["As", "2c", 0.25, 0.25, 0.808], ["O", "2b", 0.75, 0.25, 0.5]]}}, "values": {"formation_energy_eV_per_atom": -0.604, "energy_above_hull_meV_per_atom": 371, "cohesive_energy_eV_per_atom": 4.6, "band_gap_eV": 0.0, "states_at_fermi_level_per_eV_per_atom": 0.4, "unenhanced_sommerfeld_coefficient_mJ_per_K2_per_mol_of_atoms": 0.95, "density_g_per_cm3": 8.48, "volume_Å3_per_atom": 12.03, "magnetic_order": "none", "dimensions_of_bonding": 3, "is_polar": false, "nearest_neighbours_Å": {"Mo–O": 2.09, "Ni–As": 2.23}, "neighbours": {"Mo": "4 O (2 at 2.09 and 2 at 2.17 Å), 4 As at 2.71 Å, 2 Ni at 2.99 Å and 2 Mo at 3.04 Å", "Ni": "4 As (2 at 2.23 and 2 at 2.65 Å, the nearest two 110° apart), 4 Ni at 2.54 Å and 2 Mo at 2.99 Å", "As": "4 Ni (2 at 2.23 and 2 at 2.65 Å, the nearest two 110° apart) and 4 Mo at 2.71 Å", "O": "4 Mo (2 at 2.09 and 2 at 2.17 Å)"}, "lowest_mixture_of_other_formulas": [{"formula": "Ni11As8", "space_group": "P4_12_12", "share_of_atoms": 0.377, "formation_energy_eV_per_atom": -0.309, "structure_is_from": "the Materials Project"}, {"formula": "MoO2", "space_group": "P2_1/c", "share_of_atoms": 0.375, "formation_energy_eV_per_atom": -2.11, "structure_is_from": "the Materials Project"}, {"formula": "Mo5As4", "space_group": "I4/m", "share_of_atoms": 0.206, "formation_energy_eV_per_atom": -0.315, "structure_is_from": "the Materials Project"}, {"formula": "MoNi3", "space_group": "Pmmn", "share_of_atoms": 0.043, "formation_energy_eV_per_atom": -0.054, "structure_is_from": "the Materials Project"}], "energy_above_that_mixture_meV_per_atom": 371}, "notes_on_the_results": {"notes": ["The crystal's relaxation began in space group P4/nmm with 8 atoms in the primitive cell, and didn't keep that symmetry.", "Through its 4 As and 4 O, Mo shares faces with 4 Mo, edges with 4 Mo and 4 Ni, and corners with 4 Mo and 8 Ni. Through its 4 As, Ni shares edges with 4 Mo and 4 Ni, and corners with 8 Mo and 4 Ni (Ni–As–Ni 70 to 110°).", "The formation energy is relative to bcc Mo, ferromagnetic fcc Ni, black As (not its usual form) and O₂ molecules.", "No lower state came from starting with parallel or opposed spins."]}, "run_times": {"relaxation_and_ground_state": ["The learned potential PET-OMat, first guess at the structure, which DFT may not use (8 atoms): 23 s on 4 vCPUs (AMD EPYC).", "r²SCAN single point, 12 runs: from 6 s (8 atoms, 294 k-points, light settings) to 43 s (16 atoms, 196 k-points, spin-polarised, light settings) on 4 vCPUs, summing to 3.7 min.", "r²SCAN single point, 4 runs (spin-polarised): from 15 s (16 atoms, 192 k-points, light settings) to 64 s (32 atoms, 216 k-points) on 16 vCPUs (AMD EPYC), summing to 2.5 min.", "r²SCAN relaxation, 6 runs: from 16 s (8 atoms, 384 k-points, spin-polarised, 11 steps) to 68 s (32 atoms, 108 k-points, spin-polarised, 5 steps) on 16 vCPUs (AMD EPYC), summing to 4.0 min.", "r²SCAN relaxation (8 atoms, 384 k-points, 7 steps): 18 s on 4 vCPUs (Intel Xeon).", "r²SCAN relaxation, 5 runs: from 88 s (8 atoms, 384 k-points, 8 steps) to 31 min (16 atoms, 192 k-points, spin-polarised, 25 steps) on 16 vCPUs, summing to 83 min.", "r²SCAN single point, 2 runs: 31 s (8 atoms, 968 k-points) and 3.1 min (16 atoms, 432 k-points, spin-polarised) on 16 vCPUs (AMD EPYC).", "r²SCAN single point, 13 runs: from 15 s (8 atoms, 336 k-points, light settings) to 1.7 min (16 atoms, 192 k-points, spin-polarised, light settings) on 4 vCPUs (Intel Xeon), summing to 10 min.", "r²SCAN relaxation, 2 runs (8 atoms): 19 s (378 k-points, 5 steps) and 94 s (880 k-points, 4 steps) on 4 vCPUs (Intel Xeon).", "r²SCAN single point with band energies (8 atoms, 480 k-points, bands at 387 k-points): 54 s on 4 vCPUs (Intel Xeon).", "Together these used 26 vCPU-hours."]}}